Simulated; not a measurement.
{"formula": "Pd2Ag5Au4", "space_group": "P2/m", "property": "optical response and colour of a metal", "method": {"name": "r²SCAN", "program": "dft", "known_error": "In our tests on 21 metals, its reflectance near 633 nm missed the measured one by 4 percentage points in the median, but by 19 to 28 in copper, TiN and AuAl₂, and in an earlier test by 38 in VN."}, "notes": ["The spectrum is that of independent particles, without local fields or spin–orbit coupling. The free electrons' damping isn't calculated, but taken as 0.1 eV. The transitions between bands are smeared by 0.1 eV, and their lifetimes, which would smooth peaks and dips, are left out.", "A reflectance is a flat surface's at normal incidence, and the colour is that of its mirror reflection in daylight. They and ε are means over polarisations. The film is free-standing and has that mean ε, and the sunlight is AM1.5G. The sphere is far smaller than the wavelength, and a value for a range is a mean over photon energy.", "r²SCAN puts the filled d bands of Ag and Au too high, so any transitions from them begin too low, in a true metal by some tenths of an eV.", "The lowest plasmon is taken as the first energy at which ε₁ rises through zero with an ε₂ under 2, or under 5 if that zero is sharp."], "values": {"unscreened_plasma_energy_of_free_electrons_eV": 6.01, "least_unscreened_plasma_energy_over_polarisations_eV": 4.5, "polarisation_of_plasmon_and_onset": "in the direction in which the crystal conducts best", "lowest_plasmon_eV": null, "interband_onset_eV": null, "reflectance_percent": {"450 nm": 57, "550 nm": 63, "633 nm": 65, "650 nm": 65}, "permittivity_at_633_nm": {"ε1": -9.8, "ε2": 15}, "interband_ε2": {"0.5 eV": 50, "0.75 eV": 35, "1 eV": 30, "1.25 eV": 23, "1.5 eV": 19, "2 eV": 14, "3 eV": 7.4, "5 eV": 4.4}, "plasmonic_quality_−ε1/ε2_at_633_nm": 0.64, "colour_CIELAB": {"L*": 83, "a*": -1, "b*": 5, "C*": 5}, "sunlight_absorbed_by_an_opaque_piece_percent": 31, "daylight_through_a_10_nm_film_percent": 30, "width_of_hyperbolic_range_eV": 0.0, "absorption_of_a_small_sphere_in_water_um2_per_um3": {"400 to 700 nm": 24, "700 to 1350 nm": 4.6}, "mean_interband_ε2_from_800_to_2500_nm": 30}, "structure": {"cell": {"a": 7.294, "b": 2.821, "c": 9.286, "beta": 94.58}, "sites": [["Pd", "2m", 0.4309, 0, 0.3624], ["Ag", "1a", 0, 0, 0], ["Ag", "2m", 0.0557, 0, 0.3079], ["Ag", "2m", 0.3155, 0, 0.8426], ["Au", "2n", 0.2309, 0.5, 0.5664], ["Au", "2n", 0.3179, 0.5, 0.1132]], "relaxed_in": "r²SCAN", "starting_structure": "a calculated one from the Alexandria database"}, "ground_state": {"method": "r²SCAN", "program": "dft", "energy_above_hull_meV_per_atom": 61, "magnetic_order": "none"}, "notes_on_the_results": {"notes": ["The free electrons' plasma energy is 6.01 eV (7.7 along b, 5.4 at 18° from c and 4.5 at 13° from a). The plasmon is given for light polarised in the direction in which the crystal conducts best. That polarisation's ε₁ first rises through zero at 6.36 eV, but with an ε₂ of 3.3 that is too damped to count as a plasmon. With such a loss a zero counts only if its width is under a fifth of its energy, and this one's width is more than that energy. That polarisation has no plasmon up to 24 eV.", "For light polarised in the direction in which the crystal conducts best, the ε₂ of the transitions between bands is already over 1 at 0.3 eV, the lowest energy that is looked at, so no onset is given.", "At 633 nm, depending on the polarisation, the reflectance runs from 63 to 67%, a contrast of 4 points.", "The absorption of a small sphere of it in water has no strong, clear peak between 0.5 and 5 eV, but rises to 89 μm² per μm³ by 5 eV. The sphere's plasmon needs ε₁ near −3.5 and a small ε₂.", "From 5.90 eV to 6.35 eV, ε₁ is negative for one polarisation and positive for another. But to count as hyperbolic it has to be larger in size than ε₂ in both, and no such range is 0.05 eV wide. Within that stretch it comes nearest at 6.05 eV, where ε is −0.18 + 3.4i along b and 0.18 + 3.3i at 12° from c."]}, "run_times": {"this_property": ["r²SCAN single point with independent-particle optics (11 atoms, 320 k-points, 160-point k-mesh for the optics, 175 bands, k·p interpolation between the k-points): 3.2 min on 16 vCPUs (Intel Xeon)."]}}